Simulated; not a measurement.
{"formula": "Cs2SnP2Se6", "space_group": "P2_1/c", "property": "the gap in a hybrid whose exact exchange follows the crystal's screening at every distance", "method": {"name": "a range-separated dielectric-dependent hybrid, starting from the crystal as relaxed in r²SCAN+rVV10", "program": "dft", "run_in": "DD-RSH-CAM with r²SCAN's spin–orbit coupling", "in_general": "DD-RSH-CAM (Chen et al., 2018, Phys. Rev. Materials 2, 073803) has full exact exchange at short range, and at long range a share 1/ε∞, by r²SCAN. Elements beyond Ni bring spin–orbit coupling, except beside some lanthanides. Zero-point motion is omitted. On 37 semiconductors without O or Cu, at measured cells, its mean error was 0.16 eV, and plain HSE06's 0.22. Many oxides' gaps are 0.5 to 1 eV too wide. The DFT code gives the permittivity, the screening and the levels. Our own scripts fit the range, and find the band edges, taking levels between the k-mesh's points from a like hybrid of shorter range."}, "caution": "Some of these results are doubtful; see the notes after them.", "structure": {"cell": {"a": 10.08, "b": 12.77, "c": 11.274, "beta": 94.26}, "sites": [["Cs", "4e", 0.1093, 0.1628, 0.1012], ["Cs", "4e", 0.3426, 0.6549, 0.8418], ["Sn", "4e", 0.2871, 0.0254, 0.7242], ["P", "4e", 0.0165, 0.0408, 0.4125], ["P", "4e", 0.4684, 0.5797, 0.4648], ["Se", "4e", -0.0038, 0.582, 0.7743], ["Se", "4e", 0.1532, 0.65, 0.1138], ["Se", "4e", 0.2073, 0.1163, 0.4279], ["Se", "4e", 0.2484, 0.564, 0.4421], ["Se", "4e", 0.4621, 0.1976, 0.91], ["Se", "4e", 0.4559, 0.0946, 0.2106]], "relaxed_in": "r²SCAN+rVV10", "starting_structure": "a measured one from the Crystallography Open Database"}, "values": {"band_gap_by_DD-RSH-CAM_in_eV": 3.26, "excess_of_the_least_direct_gap_over_the_band_gap_by_DD-RSH-CAM_in_eV": null, "electronic_permittivity_by_r²SCAN": 5.15, "inverse_range_of_the_screening_in_Å⁻¹": 1.14}, "notes_on_the_results": {"notes": ["The DFT code calculated the crystal as relaxed in r²SCAN+rVV10, with no atom moved, and made its orbitals self-consistent in the dielectric-dependent hybrid DD-RSH-CAM. Here its share of exact exchange falls from 100% at short range to 19.4% at long range, and the rest is PBE's. The share is half way down when two electrons are 0.42 Å apart.", "The share at long range is the inverse of the electronic permittivity, which by perturbation theory in r²SCAN is 5.15, the mean of the principal values 4.49, 4.55 and 6.40.", "The inverse range, μ = 1.14 Å⁻¹, is fitted to the screening, as calculated at 3290 wavevectors in the random-phase approximation on r²SCAN's bands.", "Band gap in DD-RSH-CAM, with r²SCAN's change from spin–orbit coupling: 3.26 eV. Without the coupling the band gap is 3.27 eV, direct, at Γ.", "The hybrid's own run with the coupling didn't finish, so the change that the coupling makes is r²SCAN's. Where that change is large, the gap may be up to 0.2 eV too wide. Whether it is direct with the coupling isn't known."], "on_the_method": {"caveats": ["The hybrid's own run with the coupling didn't finish, so the change that the coupling makes is r²SCAN's. Where that change is large, the gap may be up to 0.2 eV too wide."]}}, "run_times": {"this_calculation": ["r²SCAN DFPT permittivity and Born charges with their ground state (44 atoms, 16 k-points, further k-points of its own for the field's response): 2.3 min on 16 vCPUs (AMD EPYC).", "RPA@r²SCAN dielectric matrix at one q-point with its ground state (44 atoms, 1 k-point, 6,037 empty bands, 100 eV screening cutoff): 14 min on 16 vCPUs (AMD EPYC).", "DD-RSH-CAM single point (44 atoms, 4 k-points): 5.0 min on 32 vCPUs (AMD EPYC).", "DD-RSH-CAM's screened stand-in single point with band energies (44 atoms, 4 k-points, bands at 7 k-points): 37 min on 32 vCPUs (Intel Xeon).", "r²SCAN+SOC single point with band energies (44 atoms, 4 k-points, with a search for the band edges over many further k-points): 66 s on 16 vCPUs (AMD EPYC).", "The DFT code, check of an input that wasn't run, unfinished: 48 s on 32 vCPUs (AMD EPYC).", "r²SCAN single point, 2 runs (44 atoms): 10 s (8 k-points) and 33 s (36 k-points) on 16 vCPUs (AMD EPYC).", "r²SCAN single point with band energies, 3 runs (44 atoms, 8 k-points): from 29 s to 43 s (both of those: bands at 20 k-points) on 16 vCPUs (AMD EPYC), summing to 1.9 min.", "Together these used 28 vCPU-hours."]}}